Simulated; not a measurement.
{"formula": "Sr3TiVO7", "space_group": "I4mm", "property": "altermagnetism and spin splitting", "method": {"name": "r²SCAN+U (U = 1.4 eV on Ti and 1 eV on V)", "program": "dft", "known_error": "Its classing of a given order agreed with a second analysis for all 137 antiferromagnets in our tests, so it is as sure as the calculated order and structure."}, "notes": ["These values belong to the calculated collinear order, which may well not be the real one, and another order would have others.", "In the calculated order, spins are opposed in all of the V–V pairs at 3.91 Å and in none at 5.53 Å. The real crystal's pattern can be another.", "The remaining notes are on the crystal's structure and ground state.", "r²SCAN+U can choose the wrong magnetic order, or give one to a crystal that really has none.", "A U can give moments to a compound with one d electron that really has none, as it does the metal SrVO₃, and VO₂, whose ions really pair."], "caution": "Some of these results are doubtful; see the notes after them.", "structure": {"cell": {"a": 3.911, "c": 20.034}, "sites": [["Sr", "2a", 0, 0, 0], ["Sr", "2a", 0, 0, 0.1766], ["Sr", "2a", 0, 0, 0.365], ["Ti", "2a", 0, 0, 0.7778], ["V", "2a", 0, 0, 0.5828], ["O", "2a", 0, 0, 0.4893], ["O", "2a", 0, 0, 0.6779], ["O", "2a", 0, 0, 0.8747], ["O", "4b", 0, 0.5, 0.0844], ["O", "4b", 0, 0.5, 0.276]], "relaxed_in": "r²SCAN+U (U = 1.4 eV on Ti and 1 eV on V)", "starting_structure": "a calculated one, made by putting other elements into a structure from the Materials Project or the Crystallography Open Database and relaxing it with the learned potential PET-OMat"}, "values": {"is_altermagnet": false, "largest_spin_moment_within_a_sphere_μB": 0.76}, "ground_state": {"method": "r²SCAN+U", "program": "dft", "energy_above_hull_meV_per_atom": 4, "magnetic_order": "antiferromagnetic", "kind_of_order_is_decided_in_this_method": false}, "notes_on_the_results": {"notes": ["It isn't an altermagnet, since a translation takes one spin's atoms to the other's, which makes the two spins' bands the same at every k-point. It isn't ranked against other sorts of order, since a lower state was reached in which they weren't tried.", "The remaining notes are on the crystal's structure and ground state.", "The magnetic order is undecided, since a last start reached a state below the one that is given, and no other orders were tried there.", "Relaxed from bonds that are long and short in turn from ion to ion, which the starting structure's symmetry forbids, the crystal reaches a state with parallel spins that lies 23 meV per V below the state that is given, with a gap of about 0.6 eV. That shifts atoms by up to 0.06 Å, and the gain includes any tilts or other moves that come with it. So it would distort, and the values are the undistorted crystal's."]}}